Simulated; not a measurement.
{"formula": "La2Cu2O2SeS", "space_group": "P4mm", "property": "lattice thermal conductivity", "of": {"temperature_K": 300}, "method": {"name": "the phonons' Boltzmann equation with three-phonon, four-phonon and isotope scattering, and wave-like tunnelling between branches, on forces from r²SCAN", "program": "The DFT code, phono3py 4.13 and FourPhonon 1.3, with our own scripts for the force constants", "known_error": "In our tests near 300 K, some in PBEsol, crystals that were too anharmonic for this method or had imaginary modes came out at 0.3 to 4 times the measured value."}, "notes": ["Se and S are ordered here on sites with like surroundings, over which a real sample may mix them at random. The conductivity is the ordered model's. Scattering by disorder is left out, so the disordered alloy's may be several times lower, above all where it mixes unlike masses.", "An element's sites are numbered in the order in which the structure lists them.", "Wavevectors q are in the reciprocal axes of the conventional cell.", "The remaining notes are on the crystal's structure and ground state.", "r²SCAN binds monovalent Cu in oxides too weakly against divalent Cu and the metal, by about 0.1 eV for each Cu atom in our test against measurement. So it makes Cu₂O unstable against CuO and Cu, though the real one is stable.", "r²SCAN puts Cu's and Ag's filled d levels too high, so such a compound's gap is typically 0.6 to 1.1 eV too narrow, and can close."], "caution": "Some of these results are doubtful; see the notes after them.", "structure": {"cell": {"a": 4.017, "c": 8.691}, "sites": [["La", "1a", 0, 0, 0], ["La", "1b", 0.5, 0.5, 0.2883], ["Cu", "2c", 0.5, 0, 0.6621], ["O", "2c", 0.5, 0, 0.1439], ["Se", "1a", 0, 0, 0.485], ["S", "1b", 0.5, 0.5, 0.8097]], "relaxed_in": "r²SCAN", "starting_structure": "a calculated one from the Materials Project"}, "values": {"conductivity_W_per_m_K": null}, "ground_state": {"method": "r²SCAN", "program": "dft", "energy_above_hull_meV_per_atom": 1, "magnetic_order": "none"}, "notes_on_the_results": {"notes": ["The conductivity isn't settled, since at 300 K the calculated widths of its phonons are on average 15.8% of their frequencies, counting none as over 100%, and we trust this perturbation theory only up to 8%. Without four-phonon scattering, whose calculated rates are unsure once they are so high, the mean width would be 8.4%. The fitted force constants give no imaginary phonon.", "The solution itself came to 2.03 W/(m K), as a mean over directions. That and the figures below may be far off, and count as no values. In our tests, crystals that were too anharmonic mostly came out at 0.4 to 0.9 times their measured conductivities, but CuI at 4 times. The force constants were fitted to the forces in 140 randomly displaced supercells, with Born charges found by perturbation theory with r²SCAN.", "By direction, the solution came to 2.81 W/(m K) in the plane of a and b, and 0.47 along c.", "The heat capacity is 2.15 MJ/(m³ K). In displacements as large as classical thermal motion's, the cubic forces are 18% of the harmonic ones. The strongest bonds set that figure, which says little of a loosely held atom. Over all the modes, most of which carry little heat, the phonons' widths are on average 15.8% of their frequencies, and would be 8.4% without four-phonon scattering. Four-phonon collisions make 19% of the scattering of those that carry the heat.", "Half of the heat is carried by phonons below 315 cm⁻¹, and nine tenths below 409, in a spectrum that reaches 550 and whose widest gap runs from 253 to 282. Half is carried by free paths of over 3.9 nm, in modes that hold 6.5% of the heat capacity. Half is carried by phonons that are faster than 2.8 km/s, and half by those that live longer than 1.2 ps. These medians follow whichever modes still carry the heat, so more scattering can raise them. Those figures are of the mean over directions. In the worst one, half of the heat is carried by modes that hold 0.13% of the heat capacity, and the carriers' velocities have a median component that way of 1.7 km/s, and their lifetimes a median of 4.3 ps. In the best, those are 4.3%, 2.3 km/s and 1.1 ps.", "By frequency, in steps of 50 cm⁻¹ from zero, the shares of the heat are 19, 9, 13, 3, 1, 1, 18, 23, 5 and 4%, with 2% above 500. By branch, counted from the lowest at each wavevector, the first 6 carry 6, 9, 5, 0, 0 and 0%, and the other 18 together 79%.", "These are the 8 modes with the largest shares of the heat on this mesh of 1,183 wavevectors, each with its number of equivalent wavevectors, its frequency, speed and lifetime, and their joint share: branch 3 at q = (1/13, 0, 0), ×4, 33 cm⁻¹, 4.9 km/s, 11 ps, 2.8%; branch 2 at q = (1/13, 1/13, 0), ×4, 27 cm⁻¹, 2.9 km/s, 25 ps, 1.8%; branch 1 at q = (1/13, 0, 1/7), ×8, 19 cm⁻¹, 2.2 km/s, 18 ps, 1.5%; branch 21 at q = (1/13, 0, 1/7), ×8, 367 cm⁻¹, 11 km/s, 1.2 ps, 1.4%; branch 2 at q = (1/13, 0, 0), ×4, 16 cm⁻¹, 2.4 km/s, 21 ps, 1.3%; branch 2 at q = (1/13, 1/13, 1/7), ×8, 30 cm⁻¹, 2.7 km/s, 8.8 ps, 1.0%; branch 1 at q = (1/13, 0, 0), ×4, 14 cm⁻¹, 2.4 km/s, 16 ps, 1.0%; branch 21 at q = (1/13, 1/13, 3/7), ×8, 361 cm⁻¹, 8.5 km/s, 1.3 ps, 0.9%. The modes nearest Γ also stand for the longer waves that the mesh misses, so their shares, and those of the lowest frequencies, depend on the mesh. The four-phonon rates are sampled at random, so the lifetime and share of a mode that is scattered mostly that way can be far off.", "It would be 58% higher without four-phonon scattering, the same with one isotope of each element, and 3% lower by relaxation times, which treat every collision as resisting the flow. The rise without four-phonon scattering is more than those collisions' share suggests, partly since it rests on modes with little other scattering, which are sampled coarsely. Tunnelling between modes gives 8% of it, or 0.17 W/(m K), which is left out of the shares of the heat above. Our own correction for the longest sound waves, which phono3py's mesh samples poorly, gives 4% of the conductivity. In grains of 100 nm, whose walls scatter every phonon, it is 1.88 W/(m K), or 93% as much. That includes 0.17 W/(m K) of tunnelling, which was calculated again with the walls' scattering added to the modes' widths. Of the heat in those grains, tunnelling aside, half is carried below 325 cm⁻¹ and nine tenths below 413, and the lowest three branches carry 17%. With tunnelling, the conductivity within such a grain is 2.62 W/(m K) along a, 2.62 along b and 0.41 along c. Tunnelling isn't calculated again for the mean values without four-phonon scattering and with one isotope of each element, but is held at 0.17 W/(m K).", "By the fitted force constants, the lowest optical mode at Γ is 52 cm⁻¹, moving the atoms mostly perpendicular to c, with 79% of its kinetic energy on Cu and 12% on S; and the lowest mode of the waves that double the cell, at Z, is 31 cm⁻¹, moving the atoms mostly perpendicular to c, with 60% of its kinetic energy on La (31% on La2 and 29% on La1) and 21% on Cu. Under 40 cm⁻¹ the fit can be off by tens of cm⁻¹, and can hide a weak instability. A mode can be low because its atoms are heavy, so these shares needn't show which atom is held most loosely.", "At 300 K its phonons are strongly damped. Heat then also shifts their frequencies, which is left out, and can change the value by a third or more.", "A separate calculation of its harmonic spectrum, by frozen waves, found no imaginary mode at its own wavevectors."]}, "run_times": {"this_property": ["Drawing of randomly displaced supercells: 2 s on 4 vCPUs (AMD EPYC).", "r²SCAN single point, 130 runs: from 15 s (24 atoms, 12 k-points) to 44 s (40 atoms, 2×2×2 k-mesh) on 4 vCPUs (AMD EPYC), summing to 59 min.", "r²SCAN single point, 14 runs: from 9 s (40 atoms, 12 k-points) to 29 s (40 atoms, 3×3×3 k-mesh) on 16 vCPUs (AMD EPYC), summing to 3.8 min.", "r²SCAN DFPT permittivity and Born charges with their ground state (8 atoms, 100 k-points, further k-points of its own for the field's response): 55 s on 4 vCPUs (AMD EPYC).", "phono3py and FourPhonon, phonon Boltzmann transport with three-phonon scattering and randomly sampled four-phonon processes, after a fit of force constants to given forces (8 atoms, 1,183 three-phonon q-points): 2.3 min on 16 vCPUs (AMD EPYC).", "Together these used 5.6 vCPU-hours."]}}